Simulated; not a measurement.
{"formula": "Mg(OH)2", "space_group": "P-3m1", "property": "relaxed structure and formation energy", "method": {"name": "r²SCAN+rVV10", "program": "dft", "known_error": "On layered crystals in our tests, it missed measured formation enthalpies by 0.08 eV per atom and volumes by 1.9% on average. Its competing phases and elements may have used any of our builds. Put on one zero, their energies agreed within 0.13 meV per atom in nine of ten, but about one magnetic run in fifty ended in another state."}, "notes": ["The hull is built from a list of measured and predicted phases of these elements, in the same method. Most of those were relaxed by a learned potential and then loosely by DFT, which in a few left the potential's cell as it was.", "The formation energy leaves out zero-point energy, which matters with so much hydrogen.", "The formation energy is relative to hcp Mg, O₂ molecules and H₂ molecules.", "The gap in r²SCAN+rVV10 is typically 20 to 30% too narrow, by our tests."], "structure": {"cell": {"a": 3.134, "c": 4.612}, "sites": [["Mg", "1a", 0, 0, 0], ["O", "2d", "1/3", "2/3", 0.2249], ["H", "2d", "1/3", "2/3", 0.4333]], "relaxed_in": "r²SCAN+rVV10", "before_relaxation": {"source": "a calculated one from the Materials Project", "space_group": "C2", "cell": {"a": 5.515, "b": 3.17, "c": 4.89, "beta": 94.95}, "sites": [["Mg", "2a", 0, 0, 0], ["O", "4c", 0.1874, 0.4983, 0.2154], ["H", "4c", 0.1973, 0.5792, 0.4075]]}}, "values": {"formation_energy_eV_per_atom": -1.908, "energy_above_hull_meV_per_atom": 0, "cohesive_energy_eV_per_atom": 4.35, "band_gap_eV": 5.25, "gap_is_direct": true, "least_direct_gap_eV": 5.25, "density_g_per_cm3": 2.47, "volume_Å3_per_atom": 7.85, "magnetic_order": "none", "dimensions_of_bonding": 2, "is_polar": false, "nearest_neighbours_Å": {"O–H": 0.96, "Mg–O": 2.09}, "neighbours": {"Mg": "6 O at 2.09 Å [MgO₆ octahedron, angles 83 to 97°]", "O": "1 H at 0.96 Å and 3 Mg at 2.09 Å", "H": "1 O at 0.96 Å, facing 3 O at 2.40 Å (O–H···O 131°)"}, "shortest_distances_of_other_pairs_Å": {"Mg–Mg": 3.13}, "lowest_mixture_of_other_formulas": [{"formula": "Mg5O(OH)8", "space_group": "P-3m1", "share_of_atoms": 0.88, "formation_energy_eV_per_atom": -2.0, "structure_is_from": "the Materials Project"}, {"formula": "H2O", "space_group": "R-3", "share_of_atoms": 0.12, "formation_energy_eV_per_atom": -1.067, "structure_is_from": "the Materials Project"}], "energy_above_that_mixture_meV_per_atom": -21}, "measured": ["Measured at an unlisted temperature: a = 3.142 Å and c = 4.766 Å (Neues Jahrbuch für Mineralogie. Monatshefte, page 137, 1967; COD 1000054). The relaxed volume is 3.7% smaller. In the measured cell, the relaxed fractional coordinates put every atom within 0.02 Å of its measured place.", "The measured enthalpy of formation is −1.916 eV per atom, at 298 K, taken here to be of the form with space group P-3m1 (quoted on the web site sci.rmutp.ac.th).", "The measured bulk modulus is 39.6 GPa, at room temperature, by x-ray diffraction under pressure, on a powder (Xia et al., American Mineralogist, 1998).", "The measured heat capacity is 15.4 J/(K·mol of atoms), at 298 K (quoted by the CRC Handbook of Chemistry and Physics, 2000).", "The measured standard entropy is 12.64 J/(K·mol of atoms), at 298 K, from a thermochemical table (quoted by the CRC Handbook of Chemistry and Physics, 2000).", "The measured linear thermal expansion is (22.5 ± 2.2) × 10⁻⁶/K, at room temperature, by x-ray diffraction, on a powder (Redfern and Wood, American Mineralogist, 1992).", "The measured linear thermal expansion is (79.6 ± 8) × 10⁻⁶/K, along c, from 293 to 583 K, by x-ray diffraction, on a powder (Redfern and Wood, American Mineralogist, 1992). Expansion usually quickens as a crystal warms, so a value that takes in higher temperatures tends to lie above the one at 300 K.", "The measured highest infrared-active phonon that isn't an LO mode is 3698 cm⁻¹, at 295 K, by infrared spectroscopy (quoted by Mockenhaupt, thesis, 1999).", "The measured refractive index is 1.581, for light polarised along c, on a powder (Swanson et al., NBS Circular 539, 1956).", "The measured refractive index is 1.561, for light polarised in the basal plane, on a powder (Swanson et al., NBS Circular 539, 1956).", "The measured quadrupole coupling of its Mg atoms is 3.09 MHz, for ²⁵Mg, by nuclear magnetic resonance (quoted by Zhou et al., ACS Earth and Space Chemistry, 2017).", "The measured isotropic chemical shift of its Mg atoms is 11.8 ppm, relative to aqueous MgCl₂, by NMR (quoted by Zhou et al., ACS Earth and Space Chemistry, 2017).", "The measured elastic constants are C₁₁ = 156.7 GPa, C₁₂ = 44.4 GPa, C₁₃ = 12 ± 1.5 GPa, C₃₃ = 46.3 GPa and C₄₄ = 21.7 GPa, at room temperature, by Brillouin scattering, on a single crystal (Xia et al., American Mineralogist, 1998).", "A measured enthalpy of formation is usually for about 298 K, and from the elements in their standard states. It includes zero-point motion and the heat that the compound and its elements take up from 0 K, which a calculated formation energy leaves out.", "Measured: cohesive energy 2007 kJ/mol (standard enthalpy of atomisation).", "Measured: cohesive energy 2005.9 kJ/mol (298.15 K, atomisation enthalpy at 298 K).", "Measured: cohesive energy 2005.9 kJ/mol, or 4.1579 eV per atom (298.15 K, atomisation enthalpy at 298 K).", "Measured: density 2.4 g/cm³ (brucite, synthetic).", "Measured: density 2.39 g/cm³ (brucite, given as specific gravity).", "Measured: density 2.39 g/cm³ (brucite, from specific gravity).", "Measured: formation enthalpy -924.66 kJ/mol (298 K).", "Measured: formation enthalpy -924.3 kJ/mol, or -1.916 eV per atom (at 298 K).", "Measured: formation enthalpy -924.3 kJ/mol (at 298 K).", "Measured: volume 8.15 Å³/atom (diffraction).", "Measured: volume 8.20 Å³/atom (diffraction)."], "notes_on_the_results": {"notes": ["DFT reaches this structure both by itself and after a learned potential has taken the relaxation's first steps. No distortion of lower symmetry was looked for, except any that an order of spins or orbitals brings, so the crystal may be unstable against one.", "The crystal's relaxation began in space group C2 with 5 atoms in the primitive cell, and ended within 0.03 Å of the higher symmetry of space group P-3m1.", "Through its 6 O, Mg shares edges with 6 Mg.", "The strongest bonds, judged by their lengths, form layers, and the shortest contact between those is H–H at 1.91 Å. Between atoms other than H it is O–O at 3.12 Å.", "Learned potentials relaxed some other structures of this formula and put them higher, and DFT didn't calculate them, so one may still be lower. The nearest are in space groups Pnma and P2_12_12_1, and are estimated to lie about 50 and 90 meV per atom higher.", "The relaxed crystal is itself among the listed phases, one from the Materials Project, and the Materials Project or the COD lists a sample in its space group.", "No moments survive from a start with parallel spins.", "The band gap is direct, at Γ."]}, "run_times": {"relaxation_and_ground_state": ["The learned potential PET-MAD, first guess at the structure, which DFT may not use (5 atoms): 11 s on 4 vCPUs (AMD EPYC).", "r²SCAN+rVV10 single point, 2 runs (5 atoms, spin-polarised): 7 s (240 k-points) and 8 s (196 k-points) on 4 vCPUs (Intel Xeon).", "r²SCAN+rVV10 relaxation, 4 runs (5 atoms): from 7 s (160 k-points, 6 steps) to 11 s (240 k-points, 8 steps) on 4 vCPUs (Intel Xeon), summing to 36 s.", "r²SCAN+rVV10 single point with band energies, 2 runs (5 atoms, 288 k-points): 5 s (bands at 4 k-points) and 8 s (bands at 192 k-points) on 4 vCPUs (Intel Xeon).", "Together these used 5.0 vCPU-minutes."]}}